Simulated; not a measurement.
{"title": "CHF₃ breaking its C–F bond, on bare GaP(110)", "sort": "an etchant's dissociation", "process": "chemical etching, by neutral molecules or atoms in a vacuum, with no ions, light or solvent", "equation": "the surface + CHF₃(g) → CHF₂ (on 1 P) + F (on 1 Ga)", "notation": "A star marks an atom that is bound to the rest of the solid, a dot a dangling bond, and (g) one molecule or atom in the gas.", "surface": "bare GaP(110).", "molecules": ["CHF₃, trifluoromethane"], "series": [{"series": "A molecule breaks one of its bonds on a bare surface (the surface: bare GaP(110))", "what_changes": "the etchant", "here": "CHF₃"}, {"series": "A molecule breaks one of its bonds on a bare surface (the etchant: CHF₃)", "what_changes": "the surface and its site", "here": "bare GaP(110)"}], "method": {"slab": "The slab was cut from the bulk crystal, with 5 atomic layers and a bare, relaxed back. The lowest 2 are held. For this record DFT relaxed all but the 24 held atoms of the slab's 60 (Ga₃₀P₃₀), in a periodic cell of 11.53 by 10.87 Å at 90° (1.25 nm²) that is 25 Å high.", "dft": "Plane-wave PAW DFT, with a cutoff of 570 eV (around which the plane waves fade out), a 2×2 mesh of k-points shifted from Γ by 0.5 and 0.5 of a step, Gaussian smearing of 0.01 eV and a dipole correction. Each gas is one molecule in a box, at the same cutoff. Structures were converged on r²SCAN+rVV10's own forces, to 0.03 eV/Å unless a doubt says otherwise, by our optimiser, in which a learned potential only chooses the next point. Each energy is then a single point with a search for lower electronic states, magnetic ones included. The values in HSE06-D3(BJ), rev-vdW-DF2, RPBE and ωB97M-V are such single points on r²SCAN+rVV10's structures, and not those methods' own minima or saddles. RPBE has no dispersion term, so can put a state that dispersion binds, as it does a large adsorbed molecule, far too high.", "search": "Paths were searched with the potential PET-MAD (PET-MAD-S 1.6, learned from r²SCAN without spin), with D3(BJ) added. From 4 choices of reacting atoms it relaxed 105 poses with the bonds half made, tried to climb from 16 of them to saddles, and drove the bonds from 10 other starts, and found 25 paths, repeats included. The choices were of these sorts: with only F drawn to Ga; with F drawn to Ga and C to P; with F drawn to Ga and C to Ga. 5 of the lowest paths were then tried in DFT. The record gives one that runs downhill from the gas if there is one, and otherwise the lowest, preferring those without side reactions. Each saddle has a negative curvature in DFT, and was followed down on both sides. A lower path, or another reaction altogether, may exist. Any barrier between the gas and the path's start wasn't searched for in DFT. Beside those counts, a second search from 40 new starts, with another learned potential, offered DFT two further paths. The path that is given came from it. The lowest product was sought from poses of the whole gas, and then by 431 relaxations in another learned potential, with the fragments set down at random sites or as in like cases' products. DFT relaxed 4 of the forms that those searches gave. The times that are listed leave out those searches' runs on the potentials.", "zero_point_terms": "They are harmonic, from the vibrations of 10 atoms at and around the reacting bonds, with all the others held.", "warnings": "The optimiser's points go through the program's interface for dynamics, which can warn of a trajectory's energy whenever the search jumps to an unrelated structure. A real change of electronic state at a given structure shows against its single point, and is then listed as a doubt."}, "known_errors": ["This sort of step hasn't been checked against measurements. Where 17 saddles from the same search were set against experiments, mostly for small molecules on silicon and metals, r²SCAN+rVV10's energy from the gas was off by 0.38 eV on average (70% of their mean size), and too low in 16.", "In a random 44 steps with a whole barrier, a harder search from another seed moved that by a mean 0.04 eV (3%), and lowered no highest saddle by over 0.05 eV, but in two it found only a barrier 0.3 or 0.5 eV (5 or 48%) higher. Of eight with a partial or stray path, it lowered one by 1.05 eV (75% of those barriers' mean). Of 11 with no barrier, it gave a saddle in one. ", "Energies are electronic ones, extrapolated to no smearing, with no zero-point, thermal or entropy terms and no spin–orbit coupling. They hold for this slab and coverage, and the slab's size wasn't varied for this case.", "The usual search tries only some starts, at nearby pairs of sites, so for a dissociation it can miss a much easier route, such as an attack from another side or by a farther atom."], "reacting_bonds": {"mechanism_searched": "One C–F bond parts. The halves were drawn towards open atoms of the surface, but are free to end anywhere, or to part further.", "site_and_mechanism": "with only F drawn to Ga", "bonds_to_break": ["F63–C61"], "pairs_that_the_search_drew_together": ["Ga49–F63"]}, "outcome": "One saddle was found on the path. The lowest product found with no other bond of the gas parted is another form of CHF₂ (on 1 P) + F (on 1 Ga).", "values": [{"quantity": "barrier", "definition": "The energy of the saddle less that of the path's start.", "eV": {"r²SCAN+rVV10": 1.19, "HSE06-D3(BJ)": 1.45, "rev-vdW-DF2": 1.21, "RPBE": 1.54, "ωB97M-V": 1.48}, "agreement": "The slab's 4 methods with dispersion span 0.29 eV, or 24% of r²SCAN+rVV10's value.", "zero_point_term_to_add_eV": {"r²SCAN+rVV10": -0.04}}, {"quantity": "saddle's energy from the gas", "definition": "The energy of the saddle less that of the reactants apart. It's negative where the saddle lies below the gas's level.", "eV": {"r²SCAN+rVV10": 0.86, "HSE06-D3(BJ)": 1.17, "rev-vdW-DF2": 0.98, "RPBE": 1.66, "ωB97M-V": 1.14}, "agreement": "The slab's 4 methods with dispersion agree on the sign, and span 0.31 eV, or 36% of r²SCAN+rVV10's value. RPBE, without dispersion, has the same sign as r²SCAN+rVV10.", "zero_point_term_to_add_eV": {"r²SCAN+rVV10": -0.03}}, {"quantity": "reverse barrier", "definition": "The energy of the saddle less that of the path's end.", "eV": {"r²SCAN+rVV10": 1.86, "HSE06-D3(BJ)": 2.04, "rev-vdW-DF2": 1.88, "RPBE": 1.98, "ωB97M-V": 2.1}, "agreement": "The slab's 4 methods with dispersion span 0.24 eV, or 13% of r²SCAN+rVV10's value.", "zero_point_term_to_add_eV": {"r²SCAN+rVV10": -0.02}}, {"quantity": "largest rise", "definition": "Each method's own largest rise from one state to a later one, between the reactants and the products, among the states that it calculated. In r²SCAN+rVV10 it's from the path's start to the saddle.", "eV": {"r²SCAN+rVV10": 1.19, "HSE06-D3(BJ)": 1.45, "rev-vdW-DF2": 1.21, "RPBE": 1.66, "ωB97M-V": 1.48}, "agreement": "The slab's 4 methods with dispersion span 0.29 eV, or 24% of r²SCAN+rVV10's value.", "zero_point_term_to_add_eV": {"r²SCAN+rVV10": -0.04}}, {"quantity": "adsorption energy", "definition": "The energy of the path's start less that of the reactants apart. It's negative where the gas binds, before it reacts. Only places near the reacting sites were searched.", "eV": {"r²SCAN+rVV10": -0.33, "HSE06-D3(BJ)": -0.28, "rev-vdW-DF2": -0.23, "RPBE": 0.12, "ωB97M-V": -0.34}, "agreement": "The slab's 4 methods with dispersion agree on the sign, and span 0.11 eV, or 33% of r²SCAN+rVV10's value. RPBE, without dispersion, has the opposite sign to r²SCAN+rVV10.", "zero_point_term_to_add_eV": {"r²SCAN+rVV10": 0.02}}, {"quantity": "reaction energy", "definition": "The energy of the path's end less that of the reactants apart. It's negative where the step releases energy. The product is the minimum in which this path ends, and may not be the lowest.", "eV": {"r²SCAN+rVV10": -1.0, "HSE06-D3(BJ)": -0.86, "rev-vdW-DF2": -0.9, "RPBE": -0.31, "ωB97M-V": -0.96}, "agreement": "The slab's 4 methods with dispersion agree on the sign, and span 0.14 eV, or 14% of r²SCAN+rVV10's value. RPBE, without dispersion, has the same sign as r²SCAN+rVV10.", "zero_point_term_to_add_eV": {"r²SCAN+rVV10": -0.01}}, {"quantity": "reaction energy to the lowest product found", "definition": "The energy of the same bond's splitting, to the lowest product of a separate search over sites and conformers, which a learned potential proposed and DFT relaxed. No path to that product was calculated. This case's series take this value. In it C61 is bonded to H62, F64, F65 and P55; F63 is bonded to Ga49.", "eV": {"r²SCAN+rVV10": -1.21, "HSE06-D3(BJ)": -1.06, "rev-vdW-DF2": -1.07, "RPBE": -0.48, "ωB97M-V": -1.21}, "agreement": "The slab's 4 methods with dispersion agree on the sign, and span 0.15 eV, or 12% of r²SCAN+rVV10's value. RPBE, without dispersion, has the same sign as r²SCAN+rVV10."}], "rate_constants": {"about": "log₁₀ of rates in s⁻¹ over one saddle at one site, by harmonic transition-state theory. Each takes its method's energies, and r²SCAN+rVV10's quantum vibrations of the atoms that the zero-point terms cover, with those under 50 cm⁻¹ raised to that. The spread is that of the methods with dispersion. It isn't the whole error, since tunnelling, other paths, anharmonic motion and the other atoms' entropy are left out. None is given where a barrier is too low for the theory, or from a molecule that the method binds by under 3kT. They haven't been checked against measurements, and aren't rates of growth or etching.", "tables": [{"of": "From the gas over the saddle. It's for a free site and an ideal gas at 1 Torr, and holds while adsorbed molecules mostly desorb again. None is given where they would mostly fill the site.", "rates": [{"celsius": 25, "log10_per_second": {"r²SCAN+rVV10": -13.4, "HSE06-D3(BJ)": -18.7, "rev-vdW-DF2": -15.5, "RPBE": -27.0, "ωB97M-V": -18.1}, "spread_in_decades": 5.3}, {"celsius": 250, "log10_per_second": {"r²SCAN+rVV10": -6.9, "HSE06-D3(BJ)": -10.0, "rev-vdW-DF2": -8.1, "RPBE": -14.7, "ωB97M-V": -9.6}, "spread_in_decades": 3.1}, {"celsius": 600, "log10_per_second": {"r²SCAN+rVV10": -3.3, "HSE06-D3(BJ)": -5.1, "rev-vdW-DF2": -4.0, "RPBE": -7.9, "ωB97M-V": -4.9}, "spread_in_decades": 1.8}]}, {"of": "From the path's start over the saddle. The molecule can desorb instead, so this doesn't rank gases by how readily they react.", "rates": [{"celsius": 25, "log10_per_second": {"r²SCAN+rVV10": -8.0, "HSE06-D3(BJ)": -12.6, "rev-vdW-DF2": -8.5, "RPBE": null, "ωB97M-V": -13.1}, "spread_in_decades": 5.1}, {"celsius": 250, "log10_per_second": {"r²SCAN+rVV10": 0.3, "HSE06-D3(BJ)": -2.3, "rev-vdW-DF2": 0.0, "RPBE": null, "ωB97M-V": -2.5}, "spread_in_decades": 2.8}, {"celsius": 600, "log10_per_second": {"r²SCAN+rVV10": 4.8, "HSE06-D3(BJ)": 3.3, "rev-vdW-DF2": null, "RPBE": null, "ωB97M-V": 3.1}}]}, {"of": "Backwards from the path's end over the saddle.", "rates": [{"celsius": 25, "log10_per_second": {"r²SCAN+rVV10": -19.0, "HSE06-D3(BJ)": -21.9, "rev-vdW-DF2": -19.3, "RPBE": -20.9, "ωB97M-V": -22.9}, "spread_in_decades": 3.9}, {"celsius": 250, "log10_per_second": {"r²SCAN+rVV10": -5.4, "HSE06-D3(BJ)": -7.1, "rev-vdW-DF2": -5.6, "RPBE": -6.5, "ωB97M-V": -7.7}, "spread_in_decades": 2.3}, {"celsius": 600, "log10_per_second": {"r²SCAN+rVV10": 1.8, "HSE06-D3(BJ)": 0.8, "rev-vdW-DF2": 1.7, "RPBE": 1.1, "ωB97M-V": 0.4}, "spread_in_decades": 1.4}]}]}, "states": {"about": "All of these are r²SCAN+rVV10's, unless a key names another method. An atom's number is its place in the cell, and a bonded neighbour is any atom within about 1.3 times the sum of the covalent radii, which at a saddle can be a mere contact. Energies count from the surface before the step, with any arriving gas far away. An imaginary wavenumber is from DFT's curvature along a direction that the optimiser's model gave, so its size is a lower limit. Stiff vibrations are the harmonic ones above 1300 cm⁻¹, of the atoms around the reacting bonds alone. A slab's gap and edges are those of the whole thin slab at its k-points, surface states and underside included, so they aren't the material's own. Those points omit Γ, so they can overstate even the slab's gap, and serve only to compare states. Where a molecule has no bound empty level, its LUMO is a state of its box. The dipole is the whole cell's, and is positive where its positive end is on top.", "in_order": [{"state": "the surface before the step", "is": "a minimum", "bonded_neighbours_Å": {"Ga49": "P59 2.31, P55 2.31, P43 2.32"}, "bader_charges_e": {"Ga49": 0.84}, "gap_eV": {"r²SCAN+rVV10": 1.84, "HSE06-D3(BJ)": 2.26}, "band_edges_from_the_vacuum_eV": {"r²SCAN+rVV10": {"highest_filled": -5.87, "lowest_empty": -4.03}, "HSE06-D3(BJ)": {"highest_filled": -6.09, "lowest_empty": -3.83}}, "dipole_e_Å": 0.0}, {"state": "the arriving gas", "is": "a molecule of CHF₃", "lengths_Å": {"F63–C61": 1.34}, "stiff_vibrations_per_cm": [1378, 1383, 3103], "bonded_neighbours_Å": {"C61": "H62 1.09, F64 1.34, F63 1.34, F65 1.34", "F63": "C61 1.34"}, "bader_charges_e": {"C61": 1.93, "F63": -0.67}, "homo_lumo_gap_eV": {"r²SCAN+rVV10": 9.86, "HSE06-D3(BJ)": 10.66}}, {"state": "the path's start", "is": "a minimum", "energy_eV": -0.33, "lengths_Å": {"F63–C61": 1.37, "Ga49–F63": 2.55}, "stiff_vibrations_per_cm": [1367, 1372, 3128], "bonded_neighbours_Å": {"Ga49": "P59 2.32, P55 2.32, P43 2.33", "C61": "H62 1.09, F65 1.33, F64 1.33, F63 1.37", "F63": "C61 1.37"}, "bader_charges_e": {"Ga49": 0.9, "C61": 1.89, "F63": -0.7, "sum over the atoms from the gas": -0.04}, "gap_eV": {"r²SCAN+rVV10": 1.85, "HSE06-D3(BJ)": 2.27}, "dipole_e_Å": 0.05}, {"state": "the saddle", "is": "a saddle", "energy_eV": 0.86, "lengths_Å": {"F63–C61": 1.91, "Ga49–F63": 1.92}, "imaginary_wavenumber_per_cm": 532, "stiff_vibrations_per_cm": [1420, 3266], "bonded_neighbours_Å": {"Ga49": "F63 1.92, P59 2.32, P55 2.35, P43 2.42", "C61": "H62 1.07, F65 1.28, F64 1.29", "F63": "Ga49 1.92"}, "bader_charges_e": {"Ga49": 1.1, "C61": 1.63, "F63": -0.69, "sum over the atoms from the gas": -0.21}, "gap_eV": {"r²SCAN+rVV10": 1.83, "HSE06-D3(BJ)": 2.26}, "dipole_e_Å": 0.05}, {"state": "the path's end", "is": "a minimum", "energy_eV": -1.0, "lengths_Å": {"F63–C61": 2.93, "Ga49–F63": 1.8}, "stiff_vibrations_per_cm": [1331, 1354, 3075], "bonded_neighbours_Å": {"Ga49": "F63 1.80, P59 2.36, P55 2.36, P43 2.39", "C61": "H62 1.09, F65 1.36, F64 1.37, P56 1.89", "F63": "Ga49 1.80"}, "bader_charges_e": {"Ga49": 1.2, "C61": 0.74, "F63": -0.77, "sum over the atoms from the gas": -1.2}, "gap_eV": {"r²SCAN+rVV10": 1.78, "HSE06-D3(BJ)": 2.22}, "dipole_e_Å": -0.22, "other_bonds_since_the_reactants": "P56–C61 formed"}]}, "structures": {"about": "Positions in Å of the reacting groups and the atoms that hold them, with the vacuum along +z. The minima and saddles are r²SCAN+rVV10's. The slab is periodic in its plane, so two bonded atoms may be printed a cell apart.", "the path's start": "P43 3.84 -1.37 11.98; Ga49 3.84 0.37 13.54; P55 5.77 1.52 14.09; P56 5.77 -3.96 14.07; P59 1.92 1.53 14.09; C61 4.35 -1.68 16.56; H62 4.40 -2.74 16.31; F63 3.55 -1.04 15.64; F64 5.55 -1.10 16.52; F65 3.81 -1.47 17.76", "the saddle": "P43 3.85 -1.32 12.07; Ga49 3.79 0.36 13.82; P55 5.77 1.59 14.09; P56 5.79 -4.13 13.98; P59 1.86 1.62 14.09; C61 4.81 -2.18 15.41; H62 4.26 -2.30 14.50; F63 3.73 -0.61 15.48; F64 5.92 -1.54 15.53; F65 4.41 -2.73 16.50", "the path's end": "P43 3.83 -1.31 12.00; Ga49 3.83 0.18 13.87; P55 5.75 1.53 14.12; P56 5.77 -4.16 13.78; P59 1.92 1.55 14.10; C61 5.85 -3.11 15.34; H62 4.91 -2.60 15.56; F63 3.80 -1.02 15.21; F64 6.83 -2.16 15.19; F65 6.23 -3.90 16.39"}, "run_times": ["search for the step's paths with the learned potential PET-MAD and D3(BJ) (65 atoms): 909 s on 16 vCPUs (AMD EPYC).", "starts for a second search with the learned potential PET-MAD and D3(BJ) (65 atoms): 150 s on 8 vCPUs (Intel Xeon).", "searches for saddles and their ends with a learned potential, and not DFT (65 atoms): 69 s on one shared H100.", "single points on a second search's paths with the learned potential PET-MAD and D3(BJ) (65 atoms): 31 s on 4 vCPUs (AMD EPYC).", "r²SCAN+rVV10 relaxation, with the learned potential PET-MAD choosing the steps, 7 runs (60 to 65 atoms): 53 to 246 s each on 16 vCPUs (AMD EPYC 9755, Intel Xeon, Intel Xeon 6975P-C).", "r²SCAN+rVV10 single point, with a search for lower electronic states, 10 runs (60 to 65 atoms): 89 to 183 s each on 16 vCPUs (AMD EPYC, AMD EPYC 9755, Intel Xeon, Intel Xeon 6975P-C).", "r²SCAN+rVV10 relaxation of a molecule in the DFT code, with the learned potential PET-MAD choosing the steps (5 atoms): 20 s on 8 vCPUs (AMD EPYC).", "r²SCAN+rVV10 single point of a molecule in the DFT code, with a search for lower electronic states (5 atoms): 22 s on 8 vCPUs (AMD EPYC).", "r²SCAN+rVV10 search for saddles and their ends in the DFT code, with the learned potential PET-MAD choosing the steps (65 atoms): 1,372 s on 16 vCPUs (Intel Xeon).", "rev-vdW-DF2 single point, with a search for lower electronic states, 2 runs (60 to 65 atoms): 85 to 171 s each on 16 vCPUs (Intel Xeon, Intel Xeon 6975P-C).", "RPBE single point, with a search for lower electronic states, 2 runs (60 to 65 atoms): 47 to 111 s each on 16 vCPUs (AMD EPYC, AMD EPYC 9755).", "HSE06-D3(BJ) single point, with a search for lower electronic states, 2 runs (60 to 65 atoms): 18 to 20 s each on one H100.", "ωB97M-V single point, with a search for lower electronic states, 2 runs (60 to 65 atoms): 47 to 56 s each on one H100.", "rev-vdW-DF2 single point of a molecule in the DFT code, with a search for lower electronic states (5 atoms): 11 s on 8 vCPUs (AMD EPYC).", "RPBE single point of a molecule in the DFT code, with a search for lower electronic states (5 atoms): 7 s on 8 vCPUs (AMD EPYC).", "HSE06-D3(BJ) single point of a molecule in the DFT code, with a search for lower electronic states (5 atoms): 18 s on 8 vCPUs (AMD EPYC).", "ωB97M-V single point of a molecule in the DFT code, with a search for lower electronic states (5 atoms): 46 s on 8 vCPUs (AMD EPYC).", "rev-vdW-DF2 single points on 3 structures in the DFT code, with a search for lower electronic states (65 atoms): 684 s on 16 vCPUs (Intel Xeon).", "RPBE single points on 3 structures in the DFT code, with a search for lower electronic states (65 atoms): 168 s on 16 vCPUs (AMD EPYC).", "HSE06-D3(BJ) single points on 3 structures in the DFT code, with a search for lower electronic states (65 atoms): 60 s on one H100.", "ωB97M-V single points on 3 structures in the DFT code, with a search for lower electronic states (65 atoms): 166 s on one H100.", "r²SCAN+rVV10 force constants by finite differences in the DFT code, 4 runs (60 to 65 atoms): 702 to 1,588 s each on 16 vCPUs (AMD EPYC 9755, Intel Xeon 6975P-C).", "r²SCAN+rVV10 force constants by finite differences in the DFT code (5 atoms): 59 s on 8 vCPUs (AMD EPYC)."]}